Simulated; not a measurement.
{"series": "dissociative adsorption, as the crystal changes (reaction: BH₃(g) → BH₂* + H*; face: (001)-2×1; cover of the other sites: Cl; site: the two atoms of one dimer)", "what_changes": "the crystal", "about": "These values are gathered from the members' own records, and the series may have further members that aren't given here. A pair of members is compared in the methods that have both. The methods disagree on it if two put it in opposite orders, each by more than any stated margin, and it's otherwise too close to tell if one is within that margin. Signs are counted likewise. A percentage is null where the mean size is within the margin. Agreement between methods doesn't show that they're right.", "quantities": [{"quantity": "the barrier from the lowest earlier minimum on the surface to the saddle, in eV", "methods_and_checks": ["Plane-wave PAW DFT on slabs in the DFT code, with no zero-point terms. A learned potential proposed the structures, r²SCAN+rVV10 converged them, and any other method is a single point on those. This sort of step missed our check against measurements. Against 3 measured activation energies of hydrides' and HCl's sticking on Si(001) and Ge(001), with zero-point terms added and the lowest of our mechanisms for each, r²SCAN+rVV10 was off by 0.33 eV on average (98% of their mean size), and too low in each. On the same structures the error was 0.26 eV (77%) in HSE06-D3(BJ), 0.21 eV (62%) in rev-vdW-DF2, 0.19 eV (57%) in RPBE. An apparent activation energy of sticking is only a rough measure of the saddle's energy from the gas. RPBE has no dispersion term, so can put a state that dispersion binds, as it does a large adsorbed molecule, far too high. The methods' agreement is therefore also counted without it. A value “on a cluster” is a hybrid's on the slab, corrected to the named method on a cluster that is cut from it, and so isn't independent of that hybrid's."], "members": [{"member": "Ge, at the two atoms of one dimer (bare Ge and bare Ge)", "note": "Its own record lists a doubt.", "r²SCAN+rVV10": 0.06, "HSE06-D3(BJ)": 0.04, "rev-vdW-DF2": 0.15, "RPBE": 0.18, "ωB97M-V on a cluster": -0.02}, {"member": "Si, at the two atoms of one dimer (bare Si and bare Si)", "note": "Its own record lists a doubt. Its path starts with one bond already parted, for which no saddle was located.", "r²SCAN+rVV10": 0.04, "CCSD(T) on a cluster": -0.02, "HSE06-D3(BJ)": 0.04, "rev-vdW-DF2": 0.03, "RPBE": 0.04, "ωB97M-V on a cluster": -0.01}], "agreement": {"margin": 0.03, "all methods but RPBE and ωB97M-V on a cluster and CCSD(T) on a cluster": {"on_each_member's_sign": {"agree": 1, "disagree": 0, "too_close_to_tell": 1}, "on_each_pair's_order": {"agree": 0, "disagree": 0, "too_close_to_tell": 1}}, "all methods": {"on_each_member's_sign": {"agree": 0, "disagree": 0, "too_close_to_tell": 2}, "on_each_pair's_order": {"agree": 0, "disagree": 0, "too_close_to_tell": 1}}, "HSE06-D3(BJ) against r²SCAN+rVV10": {"on_each_member's_sign": {"agree": 2, "disagree": 0}, "on_each_pair's_order": {"agree": 0, "disagree": 0, "too_close_to_tell": 1}, "mean_difference": -0.01, "mean_absolute_difference_as_percent_of_the_mean_size": 20.0, "mean_absolute_difference_in_changes_between_members_as_percent_of_their_mean_size": null}, "rev-vdW-DF2 against r²SCAN+rVV10": {"on_each_member's_sign": {"agree": 1, "disagree": 0, "too_close_to_tell": 1}, "on_each_pair's_order": {"agree": 0, "disagree": 0, "too_close_to_tell": 1}, "mean_difference": 0.04, "mean_absolute_difference_as_percent_of_the_mean_size": 100.0, "mean_absolute_difference_in_changes_between_members_as_percent_of_their_mean_size": null}, "RPBE against r²SCAN+rVV10": {"on_each_member's_sign": {"agree": 2, "disagree": 0}, "on_each_pair's_order": {"agree": 0, "disagree": 0, "too_close_to_tell": 1}, "mean_difference": 0.06, "mean_absolute_difference_as_percent_of_the_mean_size": 120.0, "mean_absolute_difference_in_changes_between_members_as_percent_of_their_mean_size": null}, "ωB97M-V on a cluster against r²SCAN+rVV10": {"on_each_member's_sign": {"agree": 0, "disagree": 0, "too_close_to_tell": 2}, "on_each_pair's_order": {"agree": 0, "disagree": 0, "too_close_to_tell": 1}, "mean_difference": -0.065, "mean_absolute_difference_as_percent_of_the_mean_size": 130.0, "mean_absolute_difference_in_changes_between_members_as_percent_of_their_mean_size": null}}}, {"quantity": "the largest rise on the whole way from the reactants to the products, any desorption included, in eV", "methods_and_checks": ["Plane-wave PAW DFT on slabs in the DFT code, with no zero-point terms. A learned potential proposed the structures, r²SCAN+rVV10 converged them, and any other method is a single point on those. This sort of step missed our check against measurements. Against 3 measured activation energies of hydrides' and HCl's sticking on Si(001) and Ge(001), with zero-point terms added and the lowest of our mechanisms for each, r²SCAN+rVV10 was off by 0.33 eV on average (98% of their mean size), and too low in each. On the same structures the error was 0.26 eV (77%) in HSE06-D3(BJ), 0.21 eV (62%) in rev-vdW-DF2, 0.19 eV (57%) in RPBE. An apparent activation energy of sticking is only a rough measure of the saddle's energy from the gas. RPBE has no dispersion term, so can put a state that dispersion binds, as it does a large adsorbed molecule, far too high. The methods' agreement is therefore also counted without it. A value “on a cluster” is a hybrid's on the slab, corrected to the named method on a cluster that is cut from it, and so isn't independent of that hybrid's."], "members": [{"member": "Ge, at the two atoms of one dimer (bare Ge and bare Ge)", "note": "Its own record lists a doubt.", "r²SCAN+rVV10": 0.06, "HSE06-D3(BJ)": 0.04, "rev-vdW-DF2": 0.15, "RPBE": 0.18, "ωB97M-V on a cluster": -0.02}, {"member": "Si, at the two atoms of one dimer (bare Si and bare Si)", "note": "Its own record lists a doubt. Its path starts with one bond already parted, for which no saddle was located.", "r²SCAN+rVV10": 0.04, "CCSD(T) on a cluster": -0.02, "HSE06-D3(BJ)": 0.04, "rev-vdW-DF2": 0.03, "RPBE": 0.04, "ωB97M-V on a cluster": -0.01}], "agreement": {"margin": 0.03, "all methods but RPBE and ωB97M-V on a cluster and CCSD(T) on a cluster": {"on_each_member's_sign": {"agree": 1, "disagree": 0, "too_close_to_tell": 1}, "on_each_pair's_order": {"agree": 0, "disagree": 0, "too_close_to_tell": 1}}, "all methods": {"on_each_member's_sign": {"agree": 0, "disagree": 0, "too_close_to_tell": 2}, "on_each_pair's_order": {"agree": 0, "disagree": 0, "too_close_to_tell": 1}}, "HSE06-D3(BJ) against r²SCAN+rVV10": {"on_each_member's_sign": {"agree": 2, "disagree": 0}, "on_each_pair's_order": {"agree": 0, "disagree": 0, "too_close_to_tell": 1}, "mean_difference": -0.01, "mean_absolute_difference_as_percent_of_the_mean_size": 20.0, "mean_absolute_difference_in_changes_between_members_as_percent_of_their_mean_size": null}, "rev-vdW-DF2 against r²SCAN+rVV10": {"on_each_member's_sign": {"agree": 1, "disagree": 0, "too_close_to_tell": 1}, "on_each_pair's_order": {"agree": 0, "disagree": 0, "too_close_to_tell": 1}, "mean_difference": 0.04, "mean_absolute_difference_as_percent_of_the_mean_size": 100.0, "mean_absolute_difference_in_changes_between_members_as_percent_of_their_mean_size": null}, "RPBE against r²SCAN+rVV10": {"on_each_member's_sign": {"agree": 2, "disagree": 0}, "on_each_pair's_order": {"agree": 0, "disagree": 0, "too_close_to_tell": 1}, "mean_difference": 0.06, "mean_absolute_difference_as_percent_of_the_mean_size": 120.0, "mean_absolute_difference_in_changes_between_members_as_percent_of_their_mean_size": null}, "ωB97M-V on a cluster against r²SCAN+rVV10": {"on_each_member's_sign": {"agree": 0, "disagree": 0, "too_close_to_tell": 2}, "on_each_pair's_order": {"agree": 0, "disagree": 0, "too_close_to_tell": 1}, "mean_difference": -0.065, "mean_absolute_difference_as_percent_of_the_mean_size": 130.0, "mean_absolute_difference_in_changes_between_members_as_percent_of_their_mean_size": null}}}, {"quantity": "the saddle's energy from the gas, in eV", "methods_and_checks": ["Plane-wave PAW DFT on slabs in the DFT code, with no zero-point terms. A learned potential proposed the structures, r²SCAN+rVV10 converged them, and any other method is a single point on those. This sort of step missed our check against measurements. Against 3 measured activation energies of hydrides' and HCl's sticking on Si(001) and Ge(001), with zero-point terms added and the lowest of our mechanisms for each, r²SCAN+rVV10 was off by 0.33 eV on average (98% of their mean size), and too low in each. On the same structures the error was 0.26 eV (77%) in HSE06-D3(BJ), 0.21 eV (62%) in rev-vdW-DF2, 0.19 eV (57%) in RPBE. An apparent activation energy of sticking is only a rough measure of the saddle's energy from the gas. RPBE has no dispersion term, so can put a state that dispersion binds, as it does a large adsorbed molecule, far too high. The methods' agreement is therefore also counted without it. A value “on a cluster” is a hybrid's on the slab, corrected to the named method on a cluster that is cut from it, and so isn't independent of that hybrid's."], "members": [{"member": "Ge, at the two atoms of one dimer (bare Ge and bare Ge)", "note": "Its own record lists a doubt.", "r²SCAN+rVV10": -1.43, "HSE06-D3(BJ)": -1.41, "rev-vdW-DF2": -0.98, "RPBE": -0.6, "ωB97M-V on a cluster": -1.31}, {"member": "Si, at the two atoms of one dimer (bare Si and bare Si)", "note": "Its own record lists a doubt. Its path starts with one bond already parted, for which no saddle was located.", "r²SCAN+rVV10": -2.27, "CCSD(T) on a cluster": -2.04, "HSE06-D3(BJ)": -2.23, "rev-vdW-DF2": -2.04, "RPBE": -1.66, "ωB97M-V on a cluster": -2.13}], "agreement": {"margin": 0.03, "all methods but RPBE and ωB97M-V on a cluster and CCSD(T) on a cluster": {"on_each_member's_sign": {"agree": 2, "disagree": 0}, "on_each_pair's_order": {"agree": 1, "disagree": 0}}, "all methods": {"on_each_member's_sign": {"agree": 2, "disagree": 0}, "on_each_pair's_order": {"agree": 1, "disagree": 0}}, "HSE06-D3(BJ) against r²SCAN+rVV10": {"on_each_member's_sign": {"agree": 2, "disagree": 0}, "on_each_pair's_order": {"agree": 1, "disagree": 0}, "mean_difference": 0.03, "mean_absolute_difference_as_percent_of_the_mean_size": 1.6, "mean_absolute_difference_in_changes_between_members_as_percent_of_their_mean_size": 2.4}, "rev-vdW-DF2 against r²SCAN+rVV10": {"on_each_member's_sign": {"agree": 2, "disagree": 0}, "on_each_pair's_order": {"agree": 1, "disagree": 0}, "mean_difference": 0.34, "mean_absolute_difference_as_percent_of_the_mean_size": 18.4, "mean_absolute_difference_in_changes_between_members_as_percent_of_their_mean_size": 26.2}, "RPBE against r²SCAN+rVV10": {"on_each_member's_sign": {"agree": 2, "disagree": 0}, "on_each_pair's_order": {"agree": 1, "disagree": 0}, "mean_difference": 0.72, "mean_absolute_difference_as_percent_of_the_mean_size": 38.9, "mean_absolute_difference_in_changes_between_members_as_percent_of_their_mean_size": 26.2}, "ωB97M-V on a cluster against r²SCAN+rVV10": {"on_each_member's_sign": {"agree": 2, "disagree": 0}, "on_each_pair's_order": {"agree": 1, "disagree": 0}, "mean_difference": 0.13, "mean_absolute_difference_as_percent_of_the_mean_size": 7.0, "mean_absolute_difference_in_changes_between_members_as_percent_of_their_mean_size": 2.4}}}, {"quantity": "the reaction energy, in eV", "methods_and_checks": ["Plane-wave PAW DFT on slabs in the DFT code, with no zero-point terms. A learned potential proposed the structures, r²SCAN+rVV10 converged them, and any other method is a single point on those. This sort of step missed our check against measurements. Against 3 measured activation energies of hydrides' and HCl's sticking on Si(001) and Ge(001), with zero-point terms added and the lowest of our mechanisms for each, r²SCAN+rVV10 was off by 0.33 eV on average (98% of their mean size), and too low in each. On the same structures the error was 0.26 eV (77%) in HSE06-D3(BJ), 0.21 eV (62%) in rev-vdW-DF2, 0.19 eV (57%) in RPBE. An apparent activation energy of sticking is only a rough measure of the saddle's energy from the gas. RPBE has no dispersion term, so can put a state that dispersion binds, as it does a large adsorbed molecule, far too high. The methods' agreement is therefore also counted without it. A value “on a cluster” is a hybrid's on the slab, corrected to the named method on a cluster that is cut from it, and so isn't independent of that hybrid's."], "members": [{"member": "Ge, at the two atoms of one dimer (bare Ge and bare Ge)", "note": "Its own record lists a doubt.", "r²SCAN+rVV10": -1.71, "HSE06-D3(BJ)": -1.7, "rev-vdW-DF2": -1.34, "RPBE": -0.94, "ωB97M-V on a cluster": -1.55}, {"member": "Si, at the two atoms of one dimer (bare Si and bare Si)", "note": "Its own record lists a doubt.", "r²SCAN+rVV10": -2.33, "CCSD(T) on a cluster": -2.15, "HSE06-D3(BJ)": -2.28, "rev-vdW-DF2": -2.1, "RPBE": -1.72, "ωB97M-V on a cluster": -2.23}], "agreement": {"margin": 0.03, "all methods but RPBE and ωB97M-V on a cluster and CCSD(T) on a cluster": {"on_each_member's_sign": {"agree": 2, "disagree": 0}, "on_each_pair's_order": {"agree": 1, "disagree": 0}}, "all methods": {"on_each_member's_sign": {"agree": 2, "disagree": 0}, "on_each_pair's_order": {"agree": 1, "disagree": 0}}, "HSE06-D3(BJ) against r²SCAN+rVV10": {"on_each_member's_sign": {"agree": 2, "disagree": 0}, "on_each_pair's_order": {"agree": 1, "disagree": 0}, "mean_difference": 0.03, "mean_absolute_difference_as_percent_of_the_mean_size": 1.5, "mean_absolute_difference_in_changes_between_members_as_percent_of_their_mean_size": 6.5}, "rev-vdW-DF2 against r²SCAN+rVV10": {"on_each_member's_sign": {"agree": 2, "disagree": 0}, "on_each_pair's_order": {"agree": 1, "disagree": 0}, "mean_difference": 0.3, "mean_absolute_difference_as_percent_of_the_mean_size": 14.9, "mean_absolute_difference_in_changes_between_members_as_percent_of_their_mean_size": 22.6}, "RPBE against r²SCAN+rVV10": {"on_each_member's_sign": {"agree": 2, "disagree": 0}, "on_each_pair's_order": {"agree": 1, "disagree": 0}, "mean_difference": 0.69, "mean_absolute_difference_as_percent_of_the_mean_size": 34.2, "mean_absolute_difference_in_changes_between_members_as_percent_of_their_mean_size": 25.8}, "ωB97M-V on a cluster against r²SCAN+rVV10": {"on_each_member's_sign": {"agree": 2, "disagree": 0}, "on_each_pair's_order": {"agree": 1, "disagree": 0}, "mean_difference": 0.13, "mean_absolute_difference_as_percent_of_the_mean_size": 6.4, "mean_absolute_difference_in_changes_between_members_as_percent_of_their_mean_size": 9.7}}}]}